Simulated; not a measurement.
{"formula": "CsNiO2", "space_group": "C2/m", "property": "band gap", "method": {"name": "HSE06, without phonons or spin–orbit coupling", "program": "dft", "known_error": "In our tests on 44 magnetic insulators of 3d metals, HSE06 missed the measured gap, mostly an edge of absorption, by 0.7 eV on average, and was usually too wide."}, "notes": ["Excitations within a partly filled d shell can absorb light far below this gap.", "Coordinates of k are in the reciprocal axes of the conventional cell.", "The remaining notes are on the crystal's structure and ground state.", "r²SCAN+U can choose the wrong magnetic order, or give one to a crystal that really has none."], "caution": "The crystal's structure or ground state is in some doubt; see the notes after the results.", "structure": {"cell": {"a": 12.254, "b": 5.292, "c": 5.409, "beta": 91.39}, "sites": [["Cs", "4i", 0.1853, 0, 0.2447], ["Ni", "4i", 0.4985, 0, 0.25], ["O", "4i", 0.4008, 0, 0.0009], ["O", "4i", 0.4011, 0, 0.5067]], "relaxed_in": "r²SCAN+U (U = 2.4 eV on Ni)", "starting_structure": "a calculated one from the Alexandria database"}, "values": {"band_gap_eV": 3.0, "gap_type": "direct", "valence_top_at": "zone-boundary point k = (0, 0, 0.5)", "conduction_bottom_at": "zone-boundary point k = (0, 0, 0.5)", "least_direct_gap_eV": 3.0, "sizes_of_the_largest_moments_within_atomic_spheres_μB": {"Ni": 0.81}}, "ground_state": {"method": "r²SCAN+U", "program": "dft", "energy_above_hull_meV_per_atom": 4, "band_gap_eV": 1.88, "magnetic_order": "ferromagnetic", "kind_of_order_is_decided_in_this_method": false}, "notes_on_the_results": {"notes": ["Both edges belong to the minority spin.", "The valence bands are as high at a point near k = (0.4, 0, −0.49), to within 0.01 eV.", "The remaining notes are on the crystal's structure and ground state.", "The magnetic order is undecided, since the lowest states are too close to rank with confidence.", "The gap depends on the order: in r²SCAN+U and on the same k-points, another state, with opposed spins and no net moment, has a gap that is 0.07 eV wider."]}, "run_times": {"this_property": ["HSE06 single point with band energies (8 atoms, 36 k-points, bands at 6 k-points, spin-polarised): 22 s on 16 vCPUs (AMD EPYC)."]}}